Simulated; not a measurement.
{"formula": "In3AlN4", "space_group": "Cm", "property": "point defect", "of": {"defect": "C on N's site", "site": ["N", "2a", 0.1964, 0, 0.2227]}, "method": {"name": "r²SCAN supercell at one k-point, searched from several starting structures in PBEsol, corrected for its size, and set against HSE06's band edges", "program": "VASP 6.6.1, with our DFT code for the band edges and the permittivity, and pydefect 0.10.1 for the correction", "known_error": "Twenty-four acceptors' levels were 0.26 eV from measured ones on average, and mostly too deep; formation energies were 0.5 eV off for Schottky and Frenkel pairs, nearly all in halides, and a like calculation of neutral oxygen vacancies was 0.8 eV off."}, "notes": ["Only the nearest neighbours are listed, so longer bonds may be left out."], "caution": "Some of these results are doubtful; see the notes after them.", "structure": {"cell": {"a": 12.596, "b": 3.421, "c": 5.952, "beta": 117.86}, "sites": [["In", "2a", 0, 0, 0], ["In", "2a", 0.2424, 0, 0.9055], ["In", "2a", 0.4867, 0, 0.4897], ["Al", "2a", 0.7442, 0, 0.4169], ["N", "2a", 0.1964, 0, 0.2227], ["N", "2a", 0.4326, 0, 0.0973], ["N", "2a", 0.6818, 0, 0.6555], ["N", "2a", 0.9157, 0, 0.5901]], "relaxed_in": "r²SCAN", "starting_structure": "an ordered model of a disordered alloy, made by putting other elements into a structure from the Materials Project or the Crystallography Open Database and relaxing it with the learned potential PET-OMat"}, "values": {"host_band_gap_eV": 1.41, "stable_charges": [3, 2], "further_charges_may_be_stable": true, "transition_levels": [{"charges": "+3/+2", "above_valence_band_eV": null, "below_conduction_band_eV": null}], "formation_energy_with_fermi_level_at_valence_band_top_eV": {"+3": 0.56, "+2": null}, "formation_energy_with_fermi_level_in_mid_gap_eV": 2.68, "growth_for_these_energies": {"chemical_potentials_from_elements_at_0_K_eV": {"C": 0.0, "N": -0.2}, "in_equilibrium_with": ["the phases into which the crystal would decompose, in its place", "elemental C", "elemental In", "solid AlN from the Materials Project"]}, "unpaired_electrons": {"+3": 0, "+2": 1}}, "ground_state": {"method": "r²SCAN", "program": "our DFT code", "energy_above_hull_meV_per_atom": 69, "magnetic_order": "none"}, "notes_on_the_results": {"notes": ["Charges from +3 to −1 were calculated, in a supercell of 72 atoms whose images lie 10.3 Å apart. There, at one mean-value k-point, away from Γ, VASP relaxed 19 defect structures with PBEsol, and then, with r²SCAN, the best at each charge that the defect held. A relaxation stops, often at its first step in the second functional, once it is predicted to gain under 4 meV more in the first or 8 meV in the second, and that gain is counted. One that runs out of steps may have up to 50 meV left. The size correction (after Kumagai and Oba) uses a static permittivity of 11.2 to 12.2 by axis. Of three sites it is on the one that is lowest at a charge of −1, by 0.25 and 0.27 eV in PBEsol. Its other charges were started only there, and on another site its levels may differ. Of the four sites that N has, only three were calculated.", "Aligned by the mean electrostatic potential, HSE06's valence-band top lies 0.52 eV below r²SCAN's, and its conduction-band bottom 0.14 eV above r²SCAN's, whose gap is 0.75 eV with the supercell's settings. Unless it is said below, a deep level stays put while those edges move, so its depth changes by that edge's shift.", "At a charge of −1, it has 2 Al at 2.02 Å and 2 In at 2.18 Å, where N had 2 Al at 1.99 Å and 2 In at 2.19 to 2.22 Å. At a charge of 0, with one unpaired electron and 39% of the atoms' spin on one C, it has 2 Al at 2.04 Å and 2 In at 2.25 Å, where N had 2 Al at 1.99 Å and 2 In at 2.19 to 2.22 Å. At a charge of +3, it has 1 N at 1.18 Å and 1 Al at 2.02 Å, where N had 2 Al at 1.99 Å and 2 In at 2.19 to 2.22 Å, and lies 0.5 Å off the site, and one N atom has moved 2.9 Å towards the defect's site. At a charge of +2 the defect has the localised electron. 30% of its orbital is on one C, with 35% in all on two N and 7% on one In nearby. The C's bond to N, of 1.18 Å, lengthens by 0.06 Å.", "At a charge of +1 it or the atoms near it can rearrange, but the best such structure that was found misses being stable by 0.62 eV where it comes nearest: it has 1 N at 1.30 Å, 1 Al at 2.01 Å and 1 In at 2.28 Å, where N had 2 Al at 1.99 Å and 2 In at 2.19 to 2.22 Å, and lies 0.3 Å off the site, and one N atom has moved 2.1 Å towards the defect's site.", "By these energies the crystal can't form from N₂ at 1000 K and 1 bar (−1.03 eV for N), so, of the growths that its competing phases allow, the one that needs the least of that gas is taken, whether or not it is the best. These energies put the crystal 69 meV per atom above its competing phases of other formulas, so it is taken as level with them, which narrows the chemical potentials' range or fixes them.", "The following capture's numbers are only for information, and aren't settled, since the energy of one of its two charges isn't. At a charge of −1 the defect can capture a hole from the valence-band top, which frees 1.02 eV. The atoms then move, by 1.6 amu^½ Å in mass-weighted distance, and give 0.31 eV to phonons, so the emission peaks at 0.71 eV. Of that relaxation, 0.11 eV is the correction for the cell's size, mostly for the ions' polarisation beyond it. The motion and its forces are only those within the cell. By the forces that set off that motion, the phonons' mean energy is 44 meV, and so the Huang–Rhys factor is 7.0. That makes the band 0.27 eV wide at half its height in the cold, and 0.33 eV at 300 K. The two states' parabolas cross 0.41 eV up, which is the classical barrier to capture without light. Any error in HSE06's gap passes into these energies.", "These further numbers aren't settled. By r²SCAN's own states, at +3, +2, +1, 0 and −1, without the trapped one, (+3/0) lies 0.52 eV below the conduction-band bottom, and the metastable (+2/+1) lies 0.06 eV below the conduction-band bottom.", "At a charge of +2 the electron is loosely trapped. In our tests such ones came out up to 1.1 eV deeper than in HSE06, so that charge's energy and levels aren't settled. Whether a charge more negative than +2 is stable isn't known, since that turns on an energy that this method can't give.", "These numbers aren't settled, and are only for information. With the Fermi level at the valence-band top, the formation energy came out at 1.40 eV at a charge of +2, 3.23 eV at 0 and 4.25 eV at −1. A localised carrier's energy is from an orbital of the distorted cell without it, and moves with its band edge from r²SCAN to HSE06. Counted from the valence-band top, the runs put the level (+3/+2) at 0.84 eV, the level (+2/0) at 0.91 eV and the level (0/−1) at 1.02 eV.", "No growth is in equilibrium with so unstable a crystal. Its own atoms' chemical potentials are on average 0.07 eV higher than those that are used, and one element's may be several times that, which would shift the formation energies, but not the levels.", "The remaining notes are on the crystal's structure and ground state.", "At its size, the gap in r²SCAN is typically 20 to 40% too narrow, by our tests, and can be under half the real one."]}, "run_times": {"this_property": ["Our DFT code, r²SCAN single point (8 atoms, 80 k-points): 5 s on 4 vCPUs (AMD EPYC).", "Our DFT code, HSE06 single point (8 atoms, 135 k-points): 39 s on 16 vCPUs (AMD EPYC).", "Our DFT code, r²SCAN single point with band energies (8 atoms, 225 k-points, bands at 4 k-points): 9 s on 4 vCPUs (AMD EPYC).", "Our DFT code, r²SCAN DFPT Γ-point phonons, permittivity and Born charges with their ground state (8 atoms, 384 k-points, 384-point k-mesh for the density and further k-points of its own for the field's response): 61 s on 16 vCPUs (AMD EPYC).", "pydefect, finite-size charge corrections, 25 runs: 2 to 3 s each on 4 vCPUs, summing to 54 s.", "Its runs, timed or not, include those on the perfect crystal, and any on an element, but not those behind its hull of competing phases."]}}